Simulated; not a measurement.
{"formula": "Sc4AsP2S", "space_group": "P2/m", "property": "orbital make-up of the electronic states", "method": {"name": "r²SCAN, with Löwdin's projections of the states", "program": "our DFT code", "known_error": "In our tests on 61 crystals, our DFT code and VASP agreed within 0.05 eV on a centre and 1 point on a share nine times in ten, but another choice of orbitals often changes a share by 10 to 60% of itself, and typically moves a centre by 0.1 eV, or by 0.3 for an early metal's d and 0.7 for a metal's p."}, "notes": ["Our DFT code projects the states on free atoms' orbitals, made orthogonal by Löwdin's method, and our own script averages over energy, so counts and shares are approximate.", "A shell's centre is the mean energy of the middle 80% of its filled states, over all its element's atoms, and its marks are the means around their 10% and 90% points. Its count includes its share of the bonds, so a formally empty shell has one too.", "Energies are from the Fermi level, and states are counted down to −17 eV. A shell may have gaps between its marks, so its centre is a mean and needn't be a level. Weight in a distant band can pull a mark far out, and the centre too.", "Densities of states are of both spins, and are converged to about 5%, except beside narrow peaks and in dips. Those at the Fermi level are averaged over about 0.1 eV, so beside a steep edge they take in its tail.", "The rest of the states lies in shells that aren't named, such as most elements' outer s, or in no orbital, as between the atoms. Most metals' empty p shells aren't projected on, so their neighbours' counts and shares take in part of that weight.", "The d shell of Sc is wide enough to take in part of the neighbours' states, so its weight in the filled states and at the Fermi level can be too high."], "values": {"filled_shells": {"Sc 3d": {"electrons_per_atom": 1.8, "centre_eV": -3.32, "lower_mark_eV": null, "upper_mark_eV": -1.0}, "As 4s": {"electrons_per_atom": 1.6, "centre_eV": -11.29, "lower_mark_eV": -11.9, "upper_mark_eV": -10.1}, "As 4p": {"electrons_per_atom": 4.1, "centre_eV": -3.1, "lower_mark_eV": -5.0, "upper_mark_eV": -1.8}, "P 3p": {"electrons_per_atom": 4.1, "centre_eV": -3.33, "lower_mark_eV": -5.0, "upper_mark_eV": -2.1}, "S 3p": {"electrons_per_atom": 4.8, "centre_eV": -4.95, "lower_mark_eV": -5.9, "upper_mark_eV": -3.2}}, "states_at_the_fermi_level_per_eV_per_atom": 0.23, "mean_states_per_eV_per_atom_in_ranges_from_the_fermi_level": {"−1.5 to 0 eV": 0.12, "−0.3 to 0 eV": 0.19, "0 to 0.3 eV": 0.3, "0 to 1.5 eV": 0.56}, "shares_at_the_fermi_level_percent": {"Sc 3d": 81, "P 3p": 6, "As 4p": 4, "S 3p": 2, "the rest": 6}, "states_at_the_fermi_level_per_eV_per_atom_of_its_element": {"Sc 3d": 0.37, "As 4s": 0.001, "As 4p": 0.069, "P 3p": 0.055, "S 3p": 0.045}}, "structure": {"cell": {"a": 6.527, "b": 3.769, "c": 6.537, "beta": 109.42}, "sites": [["Sc", "2m", 0.2469, 0, 0.7414], ["Sc", "2n", 0.253, 0.5, 0.2576], ["As", "1a", 0, 0, 0], ["P", "1f", 0, 0.5, 0.5], ["P", "1g", 0.5, 0, 0.5], ["S", "1e", 0.5, 0.5, 0]], "relaxed_in": "r²SCAN", "starting_structure": "a calculated one from the Alexandria database"}, "ground_state": {"method": "r²SCAN", "program": "our DFT code", "energy_above_hull_meV_per_atom": 4, "magnetic_order": "none"}, "notes_on_the_results": {"notes": ["Part of Sc 3d lies far down, among the s bands, which pull its lower mark down to −8.3 eV, so that isn't given as a value.", "Within 1.5 eV of the Fermi level the density of states, per eV and atom and averaged over about 0.1 eV, is highest (1.10) at the upper end of that range. Within 1.5 eV of the Fermi level it is lowest (0.064) at −0.90 eV."]}, "run_times": {"this_property": ["Our DFT code, r²SCAN single point with density of states (8 atoms, 360 k-points, 2,057-point k-mesh for the density of states): 24 s on 16 vCPUs (AMD EPYC)."]}}